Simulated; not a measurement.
{"formula": "CaLa2Cu2", "space_group": "P4/mbm", "property": "orbital make-up of the electronic states", "method": {"name": "r²SCAN, with Löwdin's projections of the states", "program": "our DFT code", "known_error": "In our tests on 61 crystals, our DFT code and VASP agreed within 0.05 eV on a centre and 1 point on a share nine times in ten, but another choice of orbitals often changes a share by 10 to 60% of itself, and typically moves a centre by 0.1 eV, or by 0.3 for an early metal's d and 0.7 for a metal's p."}, "notes": ["Our DFT code projects the states on free atoms' orbitals, made orthogonal by Löwdin's method, and our own script averages over energy, so counts and shares are approximate.", "A shell's centre is the mean energy of the middle 80% of its filled states, over all its element's atoms, and its marks are the means around their 10% and 90% points. Its count includes its share of the bonds, so a formally empty shell has one too.", "Energies are from the Fermi level, and states are counted down to −12 eV, or −17 for La 5d. A shell may have gaps between its marks, so its centre is a mean and needn't be a level. Weight in a distant band can pull a mark far out, and the centre too.", "Densities of states are of both spins, and are converged to about 5%, except beside narrow peaks and in dips. Those at the Fermi level are averaged over about 0.1 eV, so beside a steep edge they take in its tail.", "The rest of the states lies in shells that aren't named, such as most elements' outer s, or in no orbital, as between the atoms. Most metals' empty p shells aren't projected on, so their neighbours' counts and shares take in part of that weight.", "The empty d shell of Ca is projected on for the shares, and not for the counts.", "The d shells of Ca and La are wide enough to take in part of the neighbours' states, so their weight in the filled states and at the Fermi level can be too high.", "The f shell of La is empty in the free atom, so its count is mixed in from other states, and its weight in the filled states and at the Fermi level depends much on the projection."], "values": {"filled_shells": {"La 5d": {"electrons_per_atom": 2.6, "centre_eV": -1.49, "lower_mark_eV": -3.6, "upper_mark_eV": -0.2}, "La 4f": {"electrons_per_atom": 0.1, "centre_eV": -1.42, "lower_mark_eV": -3.4, "upper_mark_eV": -0.1}, "Cu 3d": {"electrons_per_atom": 9.7, "centre_eV": -3.15, "lower_mark_eV": -3.5, "upper_mark_eV": -2.8}}, "states_at_the_fermi_level_per_eV_per_atom": 1.0, "mean_states_per_eV_per_atom_in_ranges_from_the_fermi_level": {"−1.5 to 0 eV": 0.67, "−0.3 to 0 eV": 0.99, "0 to 0.3 eV": 1.0, "0 to 1.5 eV": 1.3}, "shares_at_the_fermi_level_percent": {"La 5d": 59, "Ca 3d": 14, "La 4f": 6, "Cu 3d": 3, "the rest": 19}, "states_at_the_fermi_level_per_eV_per_atom_of_its_element": {"Ca 3d": 0.69, "La 5d": 1.48, "La 4f": 0.14, "Cu 3d": 0.071}}, "structure": {"cell": {"a": 8.308, "c": 3.943}, "sites": [["Ca", "2a", 0, 0, 0], ["La", "4h", 0.1574, 0.6574, 0.5], ["Cu", "4g", 0.3809, 0.8809, 0]], "relaxed_in": "r²SCAN", "starting_structure": "a calculated one from the Alexandria database"}, "ground_state": {"method": "r²SCAN", "program": "our DFT code", "energy_above_hull_meV_per_atom": 49, "magnetic_order": "none"}, "notes_on_the_results": {"notes": ["Within 1.5 eV of the Fermi level the density of states, per eV and atom and averaged over about 0.1 eV, is highest (2.12) at +1.25 eV. Within 1.5 eV of the Fermi level it is lowest (0.29) at −1.05 eV."]}, "run_times": {"this_property": ["Our DFT code, r²SCAN single point with density of states, 2 runs (10 atoms, 225 k-points, 1,088-point k-mesh for the density of states): 21 to 26 s each on 16 vCPUs (AMD EPYC).", "Of these, the runs added for the analysis of the shells (methods run: r²SCAN) used 5.6 vCPU-minutes.", "Of these, the runs added for the analysis of the Fermi level (methods run: r²SCAN) used 6.9 vCPU-minutes.", "A calculation may also rest on runs that weren't added for it."]}}